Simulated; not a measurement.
{"stack": "SiO₂ on Si(001)", "model": "The clean cell has 258 atoms and is 12.2 × 12.2 Å in the plane. It repeats 18 Å of Si and 12 Å of amorphous SiO₂, with no vacuum. In the plane the Si has r²SCAN's lattice constant (a = 5.444 Å). The film is one small, fully bonded network of about 2.3 g/cm³, which stands in for the glass. The channel's atoms with one, two and three bonds to O number 2, 6 and 2 at interface 1, and 4, 5 and 2 at interface 2. The cell is one of 48 networks that were annealed by switching bonds under a model of springs, with six H atoms on chosen sorts of site. The learned potential PET-MAD relaxed the lowest, and r²SCAN chose among eight for a low energy, a clean gap, a small field in the channel and a usual density. The cell was aged until 47 anneals and pushes with PET-MAD proposed nothing that r²SCAN put 0.01 eV lower. r²SCAN then relaxed its atoms and its period. A real interface has many local structures, and this is only one.", "method": "Plane-wave PAW DFT, with waves that fade out about a cutoff of 510 eV and end at 561, the one k-point (¼, ¼, ¼) and 0.01 eV of Gaussian smearing. The meta-GGA r²SCAN and the screened hybrid HSE06 each relaxed all the atoms, at a fixed lattice. A layer's band edges are calculated apart, in the same functional on a k-mesh, and lined up by the potential at its inner atoms. They are the bulk material's, and lack a thin layer's confinement, though a monolayer's are those of the lone sheet. A crystal's have r²SCAN's shift from spin–orbit coupling, which nothing else has, and a glass's lie in the tails of its bands. The edges of Si are its own crystal's, unstrained, over the whole zone and with r²SCAN's shift from spin–orbit coupling. The edges of amorphous SiO₂ are the mean highest filled and lowest empty levels of 6 bulk cells of about 110 atoms, less any on an atom that lacks a bond. They lie in its bands' tails, lack spin–orbit coupling, and in HSE06 scatter by 0.03 and 0.02 eV. Learned potentials quenched those cells, which were picked from more for a low energy and a wide gap, and DFT relaxed them.", "known_errors": "Against 36 measured valence offsets at insulators, HSE06 was 0.73 eV off on average (36% of their size), mostly too low. That missed our marks, but beat predicting no change between like cases. Against 21 measured barriers for electrons, counted from either edge of the channel, HSE06 was 0.62 eV off on average (19% of their size). That missed our marks, but beat predicting no change between like cases. Laboratories differ by over 1 eV on several of these pairs, and many samples have an interlayer that these stacks lack. This stack's HSE06 barrier for holes from Si into amorphous SiO₂, as a mean over its interfaces, is 0.74 eV (17%) under the median of 4 laboratories' measurements. This stack's HSE06 barrier for electrons from the valence edge of Si into amorphous SiO₂, as a mean over its interfaces, is 0.49 eV (12%) under the median of 2 laboratories' measurements. So small an interface with a glass has a dipole of its own: over the unstrained models of SiO₂ on Si(001), HSE06's barrier for holes runs from 3.4 to 4.1 eV, a range of 18%. G₀W₀'s edges aren't shown to be better than the hybrids'. It has no vertex terms or vibrations, its gap of Si is 1.41 eV, or 26% over the 1.12 measured at room temperature, and a start from r²SCAN made seven crystals' gaps 6 to 15% narrower.", "band_offsets": [{"at": "interface 1, Si(001) under SiO₂", "from": "Si", "into": "amorphous SiO₂", "barrier for holes, eV": {"HSE06": 3.6, "HISS": 4.09, "TASK": 3.39, "r²SCAN": 3.01}, "barrier for electrons, eV": {"HSE06": 2.75, "HISS": 3.04, "TASK": 4.1, "r²SCAN": 2.59}}, {"at": "interface 2, Si(001) under SiO₂", "from": "Si", "into": "amorphous SiO₂", "barrier for holes, eV": {"HSE06": 3.86, "HISS": 4.38, "TASK": 3.66, "r²SCAN": 3.27}, "barrier for electrons, eV": {"HSE06": 2.48, "HISS": 2.76, "TASK": 3.84, "r²SCAN": 2.33}}], "layers": [{"material": "Si", "heights_angstrom": [0.0, 17.9], "bulk_gap_eV": {"HSE06": 1.13, "HISS": 1.41, "TASK": 1.0, "r²SCAN": 0.76}, "the edges' shifts by G₀W₀ from HSE06, in the bulk crystal, eV": {"valence": -0.55, "conduction": -0.27}, "HSE06's slope of an electron's energy along z, eV/nm, by a fit that is drawn towards zero where the sites scatter": -0.03}, {"material": "amorphous SiO₂", "heights_angstrom": [17.9, 29.8], "bulk_gap_eV": {"HSE06": 7.47, "HISS": 8.54, "TASK": 8.5, "r²SCAN": 6.36}, "HSE06's slope of an electron's energy along z, eV/nm, by a fit that is drawn towards zero where the sites scatter": -0.18}], "this_cell's_own_gap_at_its_k_point_eV": {"HSE06": 1.77, "HISS": 2.07, "TASK": 1.68, "r²SCAN": 1.37}, "structure_in_HSE06": {"lattice_angstrom": [[12.174, 0.0, 0.0], [0.0, 12.174, 0.0], [-0.301, 0.13, 29.812]], "symbols": ["Si", "Si", "Si", "Si", "Si", "Si", "Si", "Si", "Si", "Si", "Si", "Si", "Si", "Si", "Si", "Si", "Si", "Si", "Si", "Si", "Si", "Si", "Si", "Si", "Si", "Si", "Si", "Si", "Si", "Si", "Si", "Si", "Si", "Si", "Si", "Si", "Si", "Si", "Si", "Si", "Si", "Si", "Si", "Si", "Si", "Si", "Si", "Si", "Si", "Si", "Si", "Si", "Si", "Si", "Si", "Si", "Si", "Si", "Si", "Si", "Si", "Si", "Si", "Si", "Si", "Si", "Si", "Si", "Si", "Si", "Si", "Si", "Si", "Si", "Si", "Si", "Si", "Si", "Si", "Si", "Si", "Si", "Si", "Si", "Si", "Si", "Si", "Si", "Si", "Si", "Si", "Si", "Si", "Si", "Si", "Si", "Si", "Si", "Si", "Si", "Si", "Si", "Si", "Si", "Si", "Si", "Si", "Si", "Si", "Si", "Si", "Si", "Si", "Si", "Si", "Si", "Si", "Si", "Si", "Si", "Si", "Si", "Si", "Si", "Si", "Si", "Si", "Si", "Si", "Si", "Si", "H", "H", "O", "O", "H", "H", "Si", "H", "O", "H", "Si", "Si", "Si", "Si", "Si", "Si", "Si", "Si", "Si", "Si", "Si", "Si", "Si", "Si", "Si", "Si", "Si", "Si", "Si", "Si", "Si", "Si", "Si", "Si", "Si", "Si", "Si", "Si", "Si", "Si", "Si", "Si", "Si", "Si", "O", "O", "O", "O", "O", "O", "O", "O", "O", "O", "O", "O", "O", "O", "O", "O", "O", "O", "O", "O", "O", "O", "O", "O", "O", "O", "O", "O", "O", "O", "O", "O", "O", "O", "O", "O", "O", "O", "O", "O", "O", "O", "O", "O", "O", "O", "O", "O", "O", "O", "O", "O", "O", "O", "O", "O", "O", "O", "O", "O", "O", "O", "O", "O", "O", "O", "O", "O", "O", "O", "O", "O", "O", "O", "O", "O", "O", "O", "O", "O", "O", "O", "O"], "positions_angstrom": [[11.91, 3.91, 0.77], [2.47, 8.96, 0.42], [2.27, 0.92, 0.57], [5.3, 1.92, 0.72], [4.49, 5.56, 0.65], [7.47, 6.63, 0.7], [7.13, 10.57, 0.66], [9.37, 11.26, 0.13], [9.57, 3.3, 0.93], [11.73, 7.69, 0.66], [12.11, 5.88, 2.01], [2.33, 10.98, 1.7], [1.12, 2.44, 1.97], [3.52, 7.34, 1.84], [4.83, 3.74, 2.08], [7.21, 8.6, 1.96], [6.12, 0.08, 1.95], [8.42, 4.98, 2.06], [9.66, 1.4, 2.24], [10.92, 9.44, 1.95], [0.53, 10.42, 3.19], [1.77, 6.65, 3.27], [4.18, 11.56, 3.17], [2.93, 3.15, 3.33], [5.33, 8.01, 3.26], [6.65, 4.29, 3.43], [9.05, 9.1, 3.35], [7.81, 0.69, 3.46], [10.25, 5.56, 3.41], [11.59, 1.78, 3.47], [1.13, 8.55, 4.56], [-0.04, 12.11, 4.74], [3.55, 1.22, 4.57], [2.37, 4.92, 4.73], [6.0, 6.18, 4.65], [4.76, 9.81, 4.64], [8.45, 10.96, 4.69], [7.21, 2.49, 4.8], [10.88, 3.68, 4.7], [9.66, 7.35, 4.78], [0.53, 4.31, 6.05], [2.93, 9.16, 5.99], [1.79, 0.61, 6.03], [5.33, 1.84, 6.03], [4.21, 5.53, 6.05], [7.8, 6.74, 6.07], [6.6, 10.37, 6.02], [10.27, 11.56, 6.06], [9.07, 3.08, 6.09], [11.53, 7.98, 6.03], [-0.07, 6.14, 7.4], [2.36, 10.97, 7.39], [1.15, 2.46, 7.37], [3.57, 7.36, 7.39], [4.78, 3.68, 7.39], [7.21, 8.56, 7.42], [5.99, 12.2, 7.39], [8.43, 4.91, 7.42], [9.67, 1.23, 7.4], [10.88, 9.76, 7.43], [0.53, 10.4, 8.76], [1.75, 6.73, 8.75], [4.17, 11.58, 8.75], [2.96, 3.08, 8.74], [5.39, 7.94, 8.77], [6.6, 4.27, 8.76], [9.04, 9.15, 8.78], [7.82, 0.64, 8.74], [10.27, 5.52, 8.75], [11.5, 1.86, 8.75], [1.12, 8.55, 10.09], [-0.08, 0.06, 10.12], [3.56, 1.25, 10.09], [2.37, 4.9, 10.11], [5.99, 6.09, 10.13], [4.78, 9.77, 10.12], [8.44, 11.0, 10.1], [7.23, 2.46, 10.11], [10.9, 3.7, 10.11], [9.64, 7.31, 10.14], [0.57, 4.28, 11.47], [2.95, 9.14, 11.44], [1.74, 0.66, 11.48], [5.39, 1.85, 11.44], [4.17, 5.5, 11.52], [7.81, 6.68, 11.51], [6.61, 10.4, 11.46], [10.26, 11.63, 11.45], [9.06, 3.1, 11.46], [11.48, 7.93, 11.45], [-0.04, 6.1, 12.8], [2.33, 10.96, 12.76], [1.18, 2.49, 12.89], [3.53, 7.35, 12.85], [4.8, 3.64, 12.84], [7.19, 8.55, 12.78], [6.0, 12.23, 12.82], [8.44, 4.86, 12.91], [9.68, 1.3, 12.82], [10.83, 9.77, 12.76], [0.5, 10.32, 14.08], [1.74, 6.7, 14.24], [4.14, 11.56, 14.12], [3.05, 3.01, 14.28], [5.37, 7.98, 14.15], [6.57, 4.22, 14.27], [8.99, 9.2, 14.1], [7.83, 0.75, 14.15], [10.35, 5.51, 14.18], [11.49, 1.9, 14.21], [1.05, 8.54, 15.55], [-0.1, 12.15, 15.41], [3.59, 1.1, 15.62], [2.5, 4.9, 15.59], [5.97, 6.17, 15.48], [4.77, 9.79, 15.53], [8.37, 11.07, 15.42], [7.14, 2.39, 15.74], [10.92, 3.71, 15.63], [9.72, 7.4, 15.42], [0.68, 4.32, 16.92], [2.84, 9.35, 16.8], [1.78, 0.1, 16.79], [5.53, 1.04, 16.99], [4.31, 5.57, 17.0], [7.94, 6.6, 16.63], [6.44, 10.93, 16.76], [10.28, 11.43, 16.71], [8.88, 3.56, 16.88], [11.25, 8.46, 16.87], [4.15, 7.3, 18.64], [4.79, 4.35, 17.7], [10.04, 0.14, 17.88], [9.57, 0.46, 30.83], [10.13, 10.25, 30.33], [6.34, 10.36, -0.58], [0.14, 4.15, -0.64], [3.46, 11.39, 21.07], [2.12, 11.0, 20.62], [1.71, 8.06, 21.72], [2.4, 7.95, 21.07], [1.08, 5.32, 24.16], [3.32, 9.48, 27.27], [9.04, 7.03, -1.0], [6.55, 2.02, 21.51], [11.01, 3.51, 23.84], [3.09, 12.28, 25.77], [4.6, 1.33, 19.2], [4.71, 6.36, 21.38], [1.13, 7.37, 26.47], [11.53, 2.19, 21.17], [10.38, 8.24, 23.22], [9.66, 4.15, 19.59], [11.18, 9.37, 25.84], [3.88, 4.24, 23.57], [7.27, 4.92, 21.53], [4.33, 1.14, 23.22], [11.7, 6.34, 18.83], [8.12, 9.7, 21.52], [8.29, 12.1, 27.2], [7.76, 5.07, 26.75], [9.11, 0.44, 21.66], [5.44, 8.51, 25.47], [8.95, 5.64, 23.87], [0.53, 6.96, 21.65], [1.59, 2.08, 19.04], [5.23, 9.25, 22.6], [0.23, 12.15, 25.63], [4.95, 5.61, 25.86], [8.08, 9.27, 26.64], [1.56, 1.92, 27.48], [7.03, 8.68, 18.8], [2.49, 5.0, 27.81], [7.3, 2.52, 28.43], [9.86, 0.94, 24.6], [4.31, 12.01, 19.82], [3.35, 0.36, 22.22], [3.17, 5.17, 29.27], [9.59, 9.41, 26.12], [6.08, 5.73, 20.8], [10.74, 9.95, 17.23], [2.33, 10.82, 17.3], [3.08, 8.42, 18.14], [10.26, 7.43, 29.35], [5.68, 6.21, 29.94], [9.04, 0.53, 23.28], [7.47, 3.56, 27.21], [8.56, 2.82, 29.38], [0.4, 5.77, 17.61], [1.4, 6.2, 27.58], [7.47, 10.76, 26.83], [5.0, 9.42, 24.2], [4.01, 5.23, 22.3], [4.8, 7.06, 25.16], [7.85, 7.63, 17.89], [1.05, 3.33, 18.17], [11.34, 7.83, 18.37], [6.71, 3.51, 22.1], [8.72, 11.14, 21.14], [0.79, 5.7, 22.63], [9.97, 4.57, 23.21], [8.29, 5.07, 17.11], [8.4, 4.64, 20.44], [3.01, 9.39, 28.85], [7.29, 1.05, 27.77], [8.72, 5.89, 27.77], [3.2, 2.18, 19.23], [5.85, 1.08, 22.65], [8.17, 8.48, 28.05], [0.67, 8.46, 29.85], [2.46, 4.52, 24.27], [1.15, 6.67, 25.03], [10.59, 0.87, 21.14], [-0.08, 4.33, 24.71], [4.81, 8.99, 26.89], [9.21, 3.11, 18.42], [5.9, 2.6, 29.26], [11.87, 8.13, 26.63], [11.77, 2.65, 22.7], [3.9, 2.69, 23.18], [8.0, 1.46, 21.1], [10.75, 3.4, 20.48], [11.26, 9.15, 24.23], [-0.24, 10.74, 26.3], [0.4, 6.33, 20.17], [9.73, 7.03, 24.09], [1.76, 3.54, 27.64], [9.07, 0.45, 25.91], [7.06, 8.5, 25.63], [9.19, 9.02, 22.5], [5.55, 8.07, 18.95], [5.63, 2.11, 20.19], [0.32, 1.3, 26.6], [1.29, 1.22, 28.91], [9.33, 11.73, 28.38], [3.69, 5.22, 26.77], [2.26, 8.52, 26.51], [10.36, 5.46, 18.98], [6.88, 10.16, 18.15], [3.31, 11.01, 26.74], [4.21, 10.11, 21.71], [2.91, 1.39, 26.75], [11.32, 7.66, 22.06], [10.11, 2.52, 24.75], [7.77, 5.81, 22.78], [11.31, 0.24, 24.48], [0.78, 1.98, 20.43], [8.41, 5.11, 25.28], [1.7, 12.0, 24.98], [6.29, 5.73, 26.74], [3.73, 6.72, 20.12], [5.04, 7.7, 22.2], [6.72, 9.8, 22.31], [5.05, 4.53, 24.66], [7.84, 8.83, 20.18], [1.27, 0.76, 18.19], [3.52, 1.51, 30.06], [4.24, 0.46, 24.69]]}, "run_times": ["r²SCAN relaxation (258 atoms): 66 s on 16 vCPUs (AMD EPYC).", "r²SCAN single point with a search for lower states in the DFT code (258 atoms): 119 s on 16 vCPUs (AMD EPYC).", "HSE06 relaxation (258 atoms): 20 s on one H100.", "HSE06 single point with a search for lower states in the DFT code (258 atoms): 34 s on one H200.", "HISS single point with a search for lower states in the DFT code (258 atoms): 60 s on one H200.", "TASK single point with a search for lower states in the DFT code (258 atoms): 103 s on 16 vCPUs (AMD EPYC)."]}